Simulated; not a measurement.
{"formula": "NaNd2CuS4", "space_group": "Cmcm", "property": "relaxed structure and formation energy", "method": {"name": "r²SCAN", "program": "our DFT code", "known_error": "On compounds of trivalent lanthanides with 4f in the core in our tests, it missed measured volumes by 1.5% and five formation enthalpies by 0.1 eV per atom on average. Its competing phases and elements may have used any of our builds. Put on one zero, their energies agreed within 0.13 meV per atom in nine of ten, but about one magnetic run in fifty ended in another state."}, "notes": ["A learned potential took the relaxation's first steps, and DFT finished it. No distortion of lower symmetry was looked for, except any that an order of spins or orbitals brings, so the crystal may be unstable against one.", "The hull is built from a list of measured and predicted phases of these elements, in the same method. Most of those were relaxed by a learned potential and then loosely by DFT, which in a few left the potential's cell as it was.", "A label such as S1 counts that element's sites, in the structure's order.", "The formation energy is relative to bcc Na, double hcp Nd, fcc Cu and orthorhombic S₈.", "Our list of phases has no other structure of this formula, so none was compared.", "Nd is calculated as trivalent, with its 4f electrons held in the core, so their moment and levels are left out. Its PAW file is pslibrary's, regenerated with an added f projector that was set by agreement with VASP.", "Holding 4f in the core leaves false steps in formation energy from one lanthanide to the next. The energy above the hull mostly cancels these steps. A frozen 4f shell overstates the lanthanides' contraction. In our r²SCAN tests against measured cells, insulators' volumes were typically 2% too large with Pr or Nd and 1 to 2% too small with Dy to Tm, against 0.5% too large with Y, La or Lu.", "r²SCAN puts Cu's and Ag's filled d levels too high, so such a compound's gap is typically 0.6 to 1.1 eV too narrow, and can close."], "values": {"formation_energy_eV_per_atom": -1.815, "energy_above_hull_meV_per_atom": 31, "band_gap_eV": 1.06, "gap_is_direct": false, "least_direct_gap_eV": 1.13, "density_g_per_cm3": 4.43, "volume_Å3_per_atom": 23.6, "magnetic_order_without_4f_moments": "none", "dimensions_of_bonding": 3, "is_polar": false, "nearest_neighbours_Å": {"Cu–S": 2.34, "Nd–S": 2.78, "Na–S": 3.03}, "neighbours": {"Na": "6 S (2 at 3.03 and 4 at 3.16 Å) [NaS₆ trigonal prism; 2 more S at 3.79 Å]", "Nd": "6 S at 2.78 to 2.89 Å and 2 Cu at 3.29 Å [NdS₆ octahedron]", "Cu": "4 S (2 at 2.34 and 2 at 2.42 Å) and 4 Nd at 3.29 Å [CuS₄ tetrahedron, angles 102 to 113°]", "S1": "4 Nd at 2.86 Å", "S2": "2 Cu at 2.42 Å (113° apart), 2 Nd at 2.78 Å and 2 Na at 3.03 Å", "S3": "1 Cu at 2.34 Å, 3 Nd (2 at 2.80 and 1 at 2.89 Å) and 2 Na at 3.16 Å"}, "shortest_distances_of_other_pairs_Å": {"Na–Cu": 3.61}, "lowest_mixture_of_other_formulas": [{"formula": "NdCuS2", "space_group": "P2_1/c", "share_of_atoms": 0.5, "formation_energy_eV_per_atom": -1.612, "structure_is_from": "the Materials Project"}, {"formula": "NaNdS2", "space_group": "R-3m", "share_of_atoms": 0.5, "formation_energy_eV_per_atom": -2.081, "structure_is_from": "the Materials Project"}], "energy_above_that_mixture_meV_per_atom": 31}, "structure": {"cell": {"a": 4.023, "b": 13.433, "c": 13.978}, "sites": [["Na", "4c", 0, 0.1095, 0.25], ["Nd", "8f", 0, 0.365, 0.0651], ["Cu", "4c", 0, 0.841, 0.25], ["S", "4a", 0, 0, 0], ["S", "4c", 0, 0.4407, 0.25], ["S", "8f", 0, 0.2688, 0.6201]], "relaxed_in": "r²SCAN", "before_relaxation": {"source": "a calculated one from the Alexandria database", "space_group": "Cmcm", "cell": {"a": 4.026, "b": 13.476, "c": 14.018}, "sites": [["Na", "4c", 0, 0.11, 0.25], ["Nd", "8f", 0, 0.3651, 0.0654], ["Cu", "4c", 0, 0.8407, 0.25], ["S", "4a", 0, 0, 0], ["S", "4c", 0, 0.4411, 0.25], ["S", "8f", 0, 0.2688, 0.6195]]}}, "notes_on_the_results": {"notes": ["Through its 6 S, Na shares faces with 2 Na, edges with 2 Nd and 3 Cu, and corners with 12 Nd and 2 Cu. Through its 6 S, Nd shares edges with 1 Na, 5 Nd and 2 Cu, and corners with 6 Na, 3 Nd (Nd–S–Nd 137 to 180°) and 1 Cu. Through its 4 S, Cu shares edges with 3 Na and 4 Nd, and corners with 2 Na, 2 Nd and 2 Cu (Cu–S–Cu 113°).", "No moments survive from a start with parallel spins.", "The band gap is indirect, from Γ to the zone-boundary point k = (0, 1, 0). The least direct gap lies at the zone-boundary point k = (0, 1, 0). Here k is in the reciprocal axes of the conventional cell."]}, "run_times": {"relaxation_and_ground_state": ["The learned potential PET-OMat, first guess at the structure, which DFT may not use (16 atoms): 8 s on 4 vCPUs (Intel Xeon).", "Our DFT code, r²SCAN single point, 2 runs (16 atoms): 13 s (24 k-points, spin-polarised) and 15 s (96 k-points) on 4 vCPUs (AMD EPYC).", "Our DFT code, r²SCAN relaxation (16 atoms, 24 k-points, 6 steps): 17 s on 4 vCPUs (AMD EPYC).", "Our DFT code, r²SCAN single point with band energies (16 atoms, 24 k-points, bands at 60 k-points): 6 s on 16 vCPUs (AMD EPYC).", "Our DFT code, r²SCAN single point with band energies (16 atoms, 24 k-points, bands at 10 k-points): 10 s on 4 vCPUs (AMD EPYC).", "Together these used 5.8 vCPU-minutes."]}}